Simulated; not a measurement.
{"formula": "Li4CrOsO6", "space_group": "C2", "property": "band gap", "method": {"name": "HSE06, without phonons or spin–orbit coupling", "program": "dft", "known_error": "In our tests on 44 magnetic insulators of 3d metals, HSE06 missed the measured gap, mostly an edge of absorption, by 0.7 eV on average, and was usually too wide."}, "notes": ["Whether the gap is direct is judged in the zone of the magnetic cell, which is twice as large as the crystal's primitive cell and folds its bands.", "Excitations within a partly filled d shell can absorb light far below this gap.", "Spin–orbit coupling, which is left out, may change this gap.", "An atomic sphere holds only a third to three quarters of a 4d or 5d ion's spin.", "The remaining notes are on the crystal's structure and ground state.", "The magnetic orders were compared without spin–orbit coupling, which is strong on Os, and can change which is lowest.", "r²SCAN+U can choose the wrong magnetic order, or give one to a crystal that really has none."], "caution": "Some of these results are doubtful; see the notes after them.", "values": {"band_gap_eV": 2.86, "gap_type": "indirect", "least_direct_gap_eV": 2.91, "band_gap_with_spin_orbit_eV": null, "sizes_of_the_largest_moments_within_atomic_spheres_μB": {"Cr": 2.43, "Os": 1.45, "O": 0.11}}, "structure": {"cell": {"a": 5.049, "b": 8.726, "c": 5.09, "beta": 109.48}, "sites": [["Li", "2a", 0, 0, 0], ["Li", "2a", 0, 0.3184, 0], ["Li", "2a", 0, 0.6633, 0], ["Li", "2b", 0, 0.16, 0.5], ["Cr", "2b", 0, 0.8272, 0.5], ["Os", "2b", 0, 0.4934, 0.5], ["O", "4c", 0.2292, 0.6591, 0.7344], ["O", "4c", 0.2459, 0.4865, 0.2694], ["O", "4c", 0.2498, 0.8356, 0.2685]], "relaxed_in": "r²SCAN+U (U = 1 eV on Cr)", "starting_structure": "a calculated one from the Open Quantum Materials Database"}, "ground_state": {"method": "r²SCAN+U", "program": "dft", "energy_above_hull_meV_per_atom": 0, "band_gap_eV": 1.56, "band_gap_with_spin_orbit_eV": 1.28, "magnetic_order": "antiferromagnetic"}, "notes_on_the_results": {"notes": ["HSE06 can hold up moments and open a false gap in a compound of a 4d or 5d metal that is really a metal, as many ruthenates and molybdates are.", "HSE06 with spin–orbit coupling isn't set up here for magnets. The change that the coupling makes in r²SCAN+U would leave a gap of 2.58 eV, but what it does to this partly filled shell there needn't hold in HSE06."]}, "run_times": {"this_property": ["HSE06 single point with band energies (24 atoms, 32 k-points, bands at 4 k-points, spin-polarised): 45 s on 16 vCPUs (AMD EPYC)."]}}